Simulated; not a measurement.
{"formula": "Rb2Pt3CmS6", "space_group": "Fmmm", "property": "electric field gradients and quadrupole couplings", "method": {"name": "r²SCAN+rVV10", "program": "dft", "known_error": "In our tests on 74 crystals, none a known magnet or with a U, 83 quadrupole couplings lay typically 10% from the measured ones, but small ones can be far off, and in four salts with nearly degenerate d orbitals Fe's Mössbauer splittings were mostly 1.6 to 3 times too large."}, "notes": ["The gradients are for atoms at rest. Vzz is the tensor's principal value of largest size. A coupling is the size of eQVzz/h, for the isotope's tabulated quadrupole moment Q (Stone, IAEA, INDC(NDS)-0833, 2021). A site's number counts its element's sites in the structure's order.", "Spin–orbit coupling is left out, which can move the gradients at and beside Pt and Cm. In our tests it moved some heavy elements' by next to nothing, and Bi's in Bi₂Se₃ by over half.", "The gradients are those of the magnetic state, whose order, uneven filling of the orbitals or slight distortion can give a site a gradient or an asymmetry that the structure's symmetry forbids. Where it makes a site's atoms differ, the largest is given. An NQR line leaves out the hyperfine field of that order, which would split it.", "The remaining notes are on the crystal's structure and ground state.", "Nearly all the compounds of Cm from which the hull is built are copies of like elements' compounds, so a missing competing phase is likelier than usual."], "caution": "Some of these results are doubtful; see the notes after them.", "values": {"sites": {"Rb1": {"Vzz_1e21_V_per_m2": -0.69, "asymmetry": 0.81, "Vzz_axis": "along c", "isotope": "87Rb", "quadrupole_coupling_size_MHz": 2.24, "highest_NQR_line_MHz": 1.24}, "Rb2": {"Vzz_1e21_V_per_m2": 2.2, "asymmetry": 0.14, "Vzz_axis": "along b", "isotope": "87Rb", "quadrupole_coupling_size_MHz": 7.09, "highest_NQR_line_MHz": 3.56}, "Pt1": {"Vzz_1e21_V_per_m2": null}, "Pt2": {"Vzz_1e21_V_per_m2": null}, "Cm": {"Vzz_1e21_V_per_m2": null}, "S1": {"Vzz_1e21_V_per_m2": -9.86, "asymmetry": 0.21, "isotope": "33S", "quadrupole_coupling_size_MHz": 16.5, "highest_NQR_line_MHz": 8.33}, "S2": {"Vzz_1e21_V_per_m2": -10.3, "asymmetry": 0.15, "isotope": "33S", "quadrupole_coupling_size_MHz": 17.3, "highest_NQR_line_MHz": 8.7}}}, "structure": {"cell": {"a": 9.856, "b": 14.081, "c": 17.087}, "sites": [["Rb", "8f", 0.25, 0.25, 0.25], ["Rb", "8h", 0, 0.2011, 0], ["Pt", "8g", 0.3264, 0, 0], ["Pt", "16n", 0.1627, 0, 0.1571], ["Cm", "8i", 0, 0, 0.3304], ["S", "16m", 0, 0.1122, 0.1949], ["S", "32p", 0.1943, 0.1133, 0.401]], "relaxed_in": "r²SCAN+rVV10", "starting_structure": "a guess, made by putting other elements into another crystal's structure, with its cell estimated from like compounds, by learned potentials and a fit to DFT's volumes"}, "ground_state": {"method": "r²SCAN+rVV10", "program": "dft", "energy_above_hull_meV_per_atom": 43, "magnetic_order": "ferromagnetic", "kind_of_order_is_decided_in_this_method": false}, "notes_on_the_results": {"notes": ["In 10²¹ V/m², Vzz comes out as +14.3 (asymmetry 0.42) at Pt1 and +14.6 (asymmetry 0.30) at Pt2. That isn't given as a value, since it's what is left of large parts that cancel, on which our codes have disagreed.", "In 10²¹ V/m², Vzz comes out as −9.7 (asymmetry 0.13) at Cm. That isn't given as a value, since the f shell may be partly filled, and this calculation can't be relied on for which of its orbitals are filled.", "At S1 and S2, a coarser mesh of k-points may change the gradient by up to a quarter, or by 0.04 × 10²¹ V/m² where it is small.", "Where the asymmetry is near 1, Vzz's sign and axis say little.", "The remaining notes are on the crystal's structure and ground state.", "The magnetic order is undecided, since the lowest states are too close to rank with confidence.", "The ground state's bands, in r²SCAN+rVV10, touch or overlap only slightly, and that functional can close a real gap.", "Spin–orbit coupling takes the ground state's density of states at the Fermi level from 0.17 to 0.22 per eV per atom.", "r²SCAN+rVV10 can choose the wrong magnetic order in a metal."]}, "run_times": {"this_property": ["r²SCAN+rVV10 single point with electric field gradients, 2 runs (24 atoms, spin-polarised): 3.1 min (360 k-points) and 3.7 min (189 k-points) on 16 vCPUs (Intel Xeon)."]}}